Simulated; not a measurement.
{"formula": "TlSbS2", "space_group": "P-1", "property": "large polarons", "method": {"name": "r²SCAN+rVV10, by Fröhlich's model and Feynman's solution of it, from the band masses, the Born charges and the vibrations at Γ, with the response to a field in r²SCAN", "program": "dft", "known_error": "In our tests on six simple semiconductors and halides, the electrons' coupling lay within 20% of the value that follows from measurements in five (listed by Devreese, arXiv:cond-mat/0004497) and was half of it in CuCl (whose measured phonon we took from memory), and holes, edges of d or f bands and compounds of Pb, Bi or Po weren't tested."}, "notes": ["Spin–orbit coupling is left out. Where an edge is made of the levels of Tl or Sb, other than s levels, it can change that carrier's mass severalfold, and the other values change with the mass.", "Masses are in electron masses, at the polar phonons' energy from each band edge, and α is the Fröhlich coupling. The model leaves out short-range forces, which can trap a carrier whatever its α.", "Here k is in the reciprocal vectors of the cell that is given.", "The remaining notes are on the crystal's structure and ground state.", "The gap in r²SCAN+rVV10 is typically 20 to 30% too narrow, by our tests."], "caution": "Some of these results are doubtful; see the notes after them.", "structure": {"cell": {"a": 6.148, "b": 6.319, "c": 11.78, "alpha": 101.37, "beta": 97.6, "gamma": 104.03}, "sites": [["Tl", "2i", 0.0606, 0.3087, 0.1613], ["Tl", "2i", 0.3987, 0.7169, 0.5841], ["Sb", "2i", 0.095, 0.2168, 0.6556], ["Sb", "2i", 0.468, 0.7854, 0.0939], ["S", "2i", 0.0877, 0.1824, 0.4058], ["S", "2i", 0.1271, 0.2134, 0.8803], ["S", "2i", 0.4863, 0.8125, 0.8613], ["S", "2i", 0.499, 0.7795, 0.3251]], "relaxed_in": "r²SCAN+rVV10", "starting_structure": "a measured one from the Crystallography Open Database"}, "values": {"electron_frohlich_coupling": null, "electron_polaron_binding_meV": null, "electron_polaron_mass_m_e": null, "hole_frohlich_coupling": 1.51, "hole_polaron_binding_meV": 32, "hole_polaron_mass_m_e": 0.66, "mean_longitudinal_polar_phonon_meV": 21}, "ground_state": {"method": "r²SCAN+rVV10", "program": "dft", "energy_above_hull_meV_per_atom": 0, "magnetic_order": "none"}, "notes_on_the_results": {"notes": ["ε∞ is 9.17 and ε₀ is 46.3, and 1/ε∞ − 1/ε₀, as a mean over directions, is 0.0796. The longitudinal polar modes that screen most lie between 9 and 39 meV. One mean stands for them only roughly.", "Electrons, at a point near k = (−0.46, 0.06, 0.21): the conductivity mass is 0.69, and α uses ⟨√m⟩² = 0.83. Summed over the polar modes, α is 1.91, and with a mean phonon of 21 meV the length √(ħ/2mω) is 14.7 Å. The polaron is bound by 41.7 meV, and its mass is 1.1. With the band's anisotropy, the coupling is taken to add to the polaron's mass as α = 2.33 would in a round band. By direction and band, the masses run from about 0.34 to 1.9 or more, so one mass stands for them only roughly. None of these numbers for the electrons counts as a value, since in r²SCAN+rVV10 another valley at a point near k = (0.42, −0.38, 0.26), or a flat stretch of the band, lies within 0.05 eV of their edge, and the model leaves that out.", "Holes, at a point near k = (−0.43, 0.15, 0.15): the conductivity mass is 0.49, and α uses ⟨√m⟩² = 0.51. Summed over the polar modes, α is 1.51, and with a mean phonon of 21 meV the length √(ħ/2mω) is 18.8 Å. The polaron is bound by 32.3 meV, and its mass is 0.66.", "With so narrow a calculated gap, ε∞ and a light band's mass can be far off, and the polarons' values with them."]}, "run_times": {"this_property": ["r²SCAN+rVV10 finite-difference Γ-point phonons with their ground state (16 atoms, 40 k-points): 3.5 min on 16 vCPUs (AMD EPYC).", "r²SCAN DFPT permittivity and Born charges with their ground state (16 atoms, 40 k-points, further k-points of its own for the field's response): 91 s on 16 vCPUs (AMD EPYC).", "r²SCAN+rVV10 single point with band energies, 2 runs (16 atoms, 24 k-points, bands at 393 k-points): 33 to 37 s each on 16 vCPUs (AMD EPYC).", "r²SCAN+rVV10 single point with band energies, 2 runs (16 atoms, 24 k-points, bands at 1 k-point): 9 to 11 s each on 4 vCPUs (Intel Xeon).", "r²SCAN+rVV10 single point with band energies, 3 runs (16 atoms, 24 k-points): from 5 s (bands at 15 k-points) to 7 s (bands at 30 k-points) on 16 vCPUs (AMD EPYC), summing to 18 s.", "Together these used 1.8 vCPU-hours."]}}